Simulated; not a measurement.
{"formula": "Rb3PaSe8", "space_group": "I-42m", "property": "effective masses", "method": {"name": "r²SCAN+rVV10 without spin–orbit coupling or phonons, as the bare bands' conductivity masses, averaged over each edge's carriers at 300 K", "program": "The DFT code and BoltzTraP2 26.3.1"}, "notes": ["A carrier's mass is the harmonic mean over directions.", "The distance to the next band is the least at one k-point, among the states within 0.1 eV of the edge.", "In reality an actinide's 5f bands are much changed by spin–orbit coupling and by correlation, which are left out, so the figures for any edge that is made of them are only a rough guide.", "Coordinates of k are in the reciprocal axes of the conventional cell.", "The remaining notes are on the crystal's structure and ground state.", "Few compounds of Pa have been made, so a missing competing phase is likelier than usual.", "The gap in r²SCAN+rVV10 is typically 20 to 30% too narrow, by our tests.", "With spin–orbit coupling a gap in r²SCAN+rVV10 is usually too narrow, so it needn't be nearer the real one than the gap without."], "caution": "Some of these results are doubtful; see the notes after them.", "values": {"electron_mass_mₑ": 8.1, "electron_masses_by_direction_mₑ": {"in the ab plane": 8.1, "along c": 8.1}, "electron_density_of_states_mass_mₑ": 12, "effective_density_of_conduction_states_at_300_K_per_cm3": 9.9e+20, "conduction_bottom_at": "zone-boundary point k = (0.5, 0, 0.5)", "distance_to_the_next_conduction_band_eV": 0.0, "hole_mass_mₑ": 1.3, "hole_masses_by_direction_mₑ": {"in the ab plane": 1.4, "along c": 1.1}, "hole_density_of_states_mass_mₑ": 1.9, "effective_density_of_valence_states_at_300_K_per_cm3": 6.8e+19, "valence_top_at": "zone-boundary point k = (0.5, 0.5, 0)", "distance_to_the_next_valence_band_eV": 0.32}, "structure": {"cell": {"a": 8.884, "c": 10.014}, "sites": [["Rb", "2a", 0, 0, 0], ["Rb", "4d", 0, 0.5, 0.25], ["Pa", "2b", 0, 0, 0.5], ["Se", "8i", 0.1427, 0.1427, 0.2827], ["Se", "8i", 0.2277, 0.2277, 0.4951]], "relaxed_in": "r²SCAN+rVV10", "starting_structure": "a calculated one from the Alexandria database"}, "ground_state": {"method": "r²SCAN+rVV10", "program": "dft", "energy_above_hull_meV_per_atom": 0, "magnetic_order": "none"}, "notes_on_the_results": {"notes": ["HSE06 puts the conduction bottom near k = (0, 0, 0.8), so the electrons' masses may differ from these."], "on_the_method": {"known_error": "We have no test on bands as narrow as its electrons', whose masses depend strongly on the functional, and whose real carriers often hop as small polarons."}}, "run_times": {"this_property": ["r²SCAN+rVV10 single point with band energies (12 atoms, 3×3×3 k-mesh, bands at 18 k-points): 23 s on 4 vCPUs (Intel Xeon).", "r²SCAN+rVV10 single point with band energies, 4 runs (12 atoms, 3×3×3 k-mesh): from 30 s (bands at 141 k-points) to 63 s (bands at 320 k-points) on 16 vCPUs (Intel Xeon), summing to 3.1 min.", "BoltzTraP2, band interpolation and Boltzmann transport (12 atoms, 11 bands, 243 irreducible k-points): 5 s on 4 vCPUs (AMD EPYC).", "Together these used 51 vCPU-minutes."]}}